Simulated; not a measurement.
{"material": "amorphous Ga₆₃Zn₃₂Sn₅ oxide", "nominal_atomic_percent": {"Ga": 26.64, "O": 57.72, "Sn": 2.11, "Zn": 13.53}, "how_its_cells_were_made": "The learned potential PET-MAD-S 1.6 cooled 6 melts of about 97 atoms (starting temperature 2800 to 3100 K) at 61 to 69 K/ps, with its pressure corrected to DFT's, to 45% of their starting temperature, and then to 300 K in a few ps. VASP, in r²SCAN+rVV10 without spin, then relaxed each glass's atoms and volume at 0 K. Springs kept the hot anions from pairing. So fast a quench leaves more disorder than a real glass has, and the composition may really crystallise or unmix.", "cell": "Number 3 of 6. One cell's values scatter about the glass's.", "atoms_in_the_cell": {"Ga": 26, "O": 57, "Sn": 2, "Zn": 14}, "structure": {"method": "A learned potential's quench, last relaxed in r²SCAN+rVV10 by our DFT code.", "cubic_cell_side_angstrom": 10.648, "positions_angstrom": {"Ga": [[3.46, 7.35, 9.42], [4.61, 6.91, 3.58], [3.94, 9.14, 1.28], [1.49, 0.59, 5.18], [1.82, 3.28, 7.22], [5.29, 8.07, 6.73], [8.35, 8.3, 4.35], [6.17, 6.79, 0.71], [10.54, 0.19, 7.94], [1.97, 5.93, 5.68], [2.43, 2.06, 2.6], [9.53, 4.43, 8.48], [8.93, 0.51, 5.06], [6.19, 3.78, 9.82], [9.67, 5.77, 3.85], [7.29, 6.49, 8.45], [7.38, 2.86, 4.06], [8.53, 8.9, 1.21], [7.92, 1.84, 7.45], [5.72, 0.64, 5.87], [3.77, 9.82, 4.34], [6.69, 5.63, 5.37], [0.99, 9.22, 10.59], [10.45, 3.39, 5.39], [8.16, 1.25, 10.34], [4.77, 1.79, 8.07]], "O": [[8.16, 6.48, 4.7], [9.39, 2.09, 0.75], [8.36, 1.09, 3.38], [1.55, 0.24, 7.02], [2.24, 2.93, 8.89], [9.63, 1.45, 6.56], [1.16, 7.06, 6.79], [6.75, 8.17, 7.88], [2.01, 9.2, 4.72], [3.42, 3.51, 3.29], [0.58, 2.41, 2.64], [2.98, 6.27, 4.15], [4.8, 3.74, 0.47], [10.22, 9.6, 1.52], [2.67, 5.75, 9.63], [2.47, 8.86, 9.3], [7.99, 9.63, 5.59], [6.47, 5.61, 9.9], [2.8, 1.95, 0.84], [7.55, 8.97, 2.85], [5.55, 6.0, 2.28], [4.17, 7.06, 7.74], [3.01, 4.54, 6.4], [0.09, 4.04, 7.13], [6.44, 5.48, 7.13], [6.33, 0.74, 7.65], [10.18, 7.78, 4.02], [7.26, 1.8, 5.6], [9.05, 6.18, 8.15], [6.52, 2.02, 10.21], [5.03, 3.54, 8.41], [0.56, 0.16, 9.69], [4.41, 9.65, 6.3], [4.64, 7.8, 0.19], [0.64, 5.04, 4.56], [6.31, 2.35, 2.63], [7.69, 10.54, 0.82], [5.59, 7.17, 5.12], [10.58, 0.04, 4.31], [5.97, 4.17, 4.52], [0.1, 7.68, 10.16], [5.52, 10.63, 4.19], [10.4, 4.48, 10.06], [10.02, 9.13, 7.35], [7.72, 7.61, 0.29], [1.4, 2.48, 5.53], [8.91, 3.83, 4.54], [8.7, 0.49, 8.71], [8.05, 3.34, 8.5], [4.96, 0.0, 1.41], [4.26, 8.59, 3.03], [1.56, 4.72, 1.27], [2.82, 0.77, 3.85], [4.29, 1.82, 6.24], [9.46, 5.22, 2.15], [2.12, 9.21, 1.42], [3.89, 0.66, 9.16]], "Sn": [[6.63, 0.28, 2.53], [10.4, 3.73, 1.27]], "Zn": [[4.49, 5.16, 7.61], [2.1, 4.96, 3.05], [2.09, 1.26, 9.83], [10.01, 0.83, 2.24], [8.06, 9.5, 7.64], [2.98, 4.0, 10.46], [4.13, 3.34, 5.09], [4.72, 1.59, 0.34], [5.18, 3.97, 2.35], [3.07, 9.99, 7.85], [0.48, 8.53, 5.75], [0.94, 6.02, 10.5], [10.56, 7.42, 8.26], [0.86, 9.06, 3.03]]}}, "density": {"method": "The volume that VASP's r²SCAN+rVV10 gave after the learned potential's quench.", "known_error": "It was 4% from the measured density (root mean square) in 45 oxide glasses and dense films.", "g_per_cm3": 5.33}, "thermal_conductivity": {"method": "Calculated by the harmonic theory of Allen and Feldman, in r²SCAN+rVV10 without spin, by our plane-wave PAW DFT code. That relaxed the cell's atoms again at its volume, to 0.003 eV/Å, and found its force constants by perturbation theory, at 500 eV and Γ. They were interpolated to 4×4×4 wavevectors, with the long-ranged forces of the Born charges. A mode's diffusivity sums its couplings to the others by the heat flux, and we gave that sum's delta function a Gaussian's standard deviation of 1 meV, which is four spacings of the lower half of the modes. The modes have Bose–Einstein statistics, and the structure is frozen at every temperature. Anharmonicity, the long free paths of sound waves, any electrons' heat and a film's interfaces are left out.", "known_error": "It usually reads low, and it failed its check on films. For about 55 bulk oxide glasses at room temperature, it gave a median 0.8 of the measured value, and 0.65 to 1.1 for eight in ten. About a quarter of those were measured as diffusivities, which we multiplied by our own heat capacities. For 19 oxide and nitride films the median was 0.8 too, but that range was 0.5 to 1.6, and it predicted the changes between one laboratory's films no better than assuming none. In–Zn and In–Ga–Zn oxides read 0.45 to 0.75, and no oxide of Hf or Zr could be checked. Other temperatures are nearly unchecked, and the cold values can be much lower still, as Si₃N₄'s was at 100 K.", "at_300_k_w_per_m_k": 0.813, "along_x_y_and_z_at_300_k_w_per_m_k": [0.835, 0.791, 0.813], "by_temperature_w_per_m_k": {"100 K": 0.471, "150 K": 0.615, "200 K": 0.707, "250 K": 0.77, "300 K": 0.813, "400 K": 0.866, "500 K": 0.896, "600 K": 0.913}}, "dielectric_response": {"method": "Perturbation theory in r²SCAN+rVV10 by our DFT code, on a shifted 2×2×2 mesh, with the ions' part from the harmonic modes at Γ. One soft mode can dominate that part in a cell.", "known_error": "These weren't themselves checked against measurements. In 356 oxide cells both constants were a median 2% above those of a method in VASP, whose static constant erred by about 25% against measured oxides. That one was 1.6 to 1.8 times too high for five of nine films with much La or Zr, and only 0.4 to 0.6 of the four highest measured constants, those of Nb₂O₅, SrTa₂O₆, LaLuO₃ and a bismuth borate.", "electronic_dielectric_constant": 3.7, "static_dielectric_constant": 15.1, "mean_born_charges_e": {"Ga": 2.9, "O": -1.98, "Sn": 3.86, "Zn": 2.14}}, "run_times": ["r²SCAN+rVV10 relaxation, perturbation theory with a field and Allen–Feldman sums in our DFT code (99 atoms): 681 s on 16 vCPUs (AMD EPYC)."]}